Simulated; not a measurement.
{"formula": "CaCr2(PO4)2", "space_group": "P-1", "property": "electric field gradients and quadrupole couplings", "method": {"name": "r²SCAN+U (U = 1 eV on Cr)", "program": "dft", "known_error": "In our tests on 74 crystals, none a known magnet or with a U, 83 quadrupole couplings lay typically 10% from the measured ones, but small ones can be far off, and in four salts with nearly degenerate d orbitals Fe's Mössbauer splittings were mostly 1.6 to 3 times too large."}, "notes": ["The gradients are for atoms at rest. Vzz is the tensor's principal value of largest size. A coupling is the size of eQVzz/h, for the isotope's tabulated quadrupole moment Q (Stone, IAEA, INDC(NDS)-0833, 2021). A site's number counts its element's sites in the structure's order.", "The gradients are those of the magnetic state, whose order, uneven filling of the orbitals or slight distortion can give a site a gradient or an asymmetry that the structure's symmetry forbids. Where it makes a site's atoms differ, the largest is given. An NQR line leaves out the hyperfine field of that order, which would split it.", "The remaining notes are on the crystal's structure and ground state.", "In our tests on oxides, the gap in r²SCAN with a U missed measured ones by 0.5 eV on average, and was about as often too wide as too narrow.", "r²SCAN+U can choose the wrong magnetic order, or give one to a crystal that really has none.", "With a U, an order of the d orbitals can distort a crystal far more than it really does."], "caution": "Some of these results are doubtful; see the notes after them.", "structure": {"cell": {"a": 5, "b": 9.129, "c": 14.685, "alpha": 90.59, "beta": 97.26, "gamma": 105.33}, "sites": [["Ca", "2i", 0.1692, 0.3379, 0.1369], ["Ca", "2i", 0.277, 0.8296, 0.6355], ["Cr", "1a", 0, 0, 0], ["Cr", "1g", 0, 0.5, 0.5], ["Cr", "2i", 0.3904, 0.2316, 0.5354], ["Cr", "2i", 0.3942, 0.7388, 0.0394], ["Cr", "2i", 0.4268, 0.7438, 0.2441], ["P", "2i", 0.1287, 0.9224, 0.3925], ["P", "2i", 0.2054, 0.4381, 0.8904], ["P", "2i", 0.3985, 0.4372, 0.3657], ["P", "2i", 0.4262, 0.9302, 0.8682], ["O", "2i", 0.0227, 0.5591, 0.1876], ["O", "2i", 0.0939, 0.3372, 0.9678], ["O", "2i", 0.1021, 0.3948, 0.3941], ["O", "2i", 0.1661, 0.8145, 0.4698], ["O", "2i", 0.187, 0.0814, 0.6238], ["O", "2i", 0.2388, 0.8819, 0.3062], ["O", "2i", 0.24, 0.8385, 0.7875], ["O", "2i", 0.2623, 0.8915, 0.9535], ["O", "2i", 0.2896, 0.0899, 0.4217], ["O", "2i", 0.2899, 0.1061, 0.1065], ["O", "2i", 0.3418, 0.6042, 0.9269], ["O", "2i", 0.4052, 0.6057, 0.552], ["O", "2i", 0.4141, 0.3475, 0.2811], ["O", "2i", 0.4539, 0.3845, 0.8584], ["O", "2i", 0.4824, 0.1031, 0.8564], ["O", "2i", 0.497, 0.6116, 0.3563]], "relaxed_in": "r²SCAN+U (U = 1 eV on Cr)", "starting_structure": "a calculated one from the Materials Project"}, "values": {"sites": {"Ca1": {"Vzz_1e21_V_per_m2": 2.85, "asymmetry": 0.56, "isotope": "43Ca", "quadrupole_coupling_size_MHz": 2.82, "highest_NQR_line_MHz": 0.583}, "Ca2": {"Vzz_1e21_V_per_m2": -3.48, "asymmetry": 0.5, "isotope": "43Ca", "quadrupole_coupling_size_MHz": 3.43, "highest_NQR_line_MHz": 0.716}, "Cr1": {"Vzz_1e21_V_per_m2": 2.53, "asymmetry": 0.27, "isotope": "53Cr", "quadrupole_coupling_size_MHz": 9.18, "highest_NQR_line_MHz": 4.65}, "Cr2": {"Vzz_1e21_V_per_m2": -2.36, "asymmetry": 0.3, "isotope": "53Cr", "quadrupole_coupling_size_MHz": 8.57, "highest_NQR_line_MHz": 4.35}, "Cr3": {"Vzz_1e21_V_per_m2": -3.85, "asymmetry": 0.3, "isotope": "53Cr", "quadrupole_coupling_size_MHz": 13.9, "highest_NQR_line_MHz": 7.08}, "Cr4": {"Vzz_1e21_V_per_m2": 3.18, "asymmetry": 0.91, "isotope": "53Cr", "quadrupole_coupling_size_MHz": 11.5, "highest_NQR_line_MHz": 6.53}, "Cr5": {"Vzz_1e21_V_per_m2": -6.9, "asymmetry": 0.57, "isotope": "53Cr", "quadrupole_coupling_size_MHz": 25.0, "highest_NQR_line_MHz": 13.2}, "P1": {"Vzz_1e21_V_per_m2": 1.36, "asymmetry": 0.9}, "P2": {"Vzz_1e21_V_per_m2": -2.26, "asymmetry": 0.74}, "P3": {"Vzz_1e21_V_per_m2": -3.15, "asymmetry": 0.64}, "P4": {"Vzz_1e21_V_per_m2": -3.36, "asymmetry": 0.57}, "O1": {"Vzz_1e21_V_per_m2": 8.08, "asymmetry": 0.24, "Vzz_axis": "towards a neighbouring P", "isotope": "17O", "quadrupole_coupling_size_MHz": 5.0, "highest_NQR_line_MHz": 1.48}, "O2": {"Vzz_1e21_V_per_m2": 7.94, "asymmetry": 0.1, "Vzz_axis": "towards a neighbouring P", "isotope": "17O", "quadrupole_coupling_size_MHz": 4.91, "highest_NQR_line_MHz": 1.47}, "O3": {"Vzz_1e21_V_per_m2": 8.49, "asymmetry": 0.41, "Vzz_axis": "towards a neighbouring P", "isotope": "17O", "quadrupole_coupling_size_MHz": 5.25, "highest_NQR_line_MHz": 1.53}, "O4": {"Vzz_1e21_V_per_m2": 7.75, "asymmetry": 0.23, "Vzz_axis": "towards a neighbouring P", "isotope": "17O", "quadrupole_coupling_size_MHz": 4.8, "highest_NQR_line_MHz": 1.42}, "O5": {"Vzz_1e21_V_per_m2": 7.99, "asymmetry": 0.44, "Vzz_axis": "towards a neighbouring P", "isotope": "17O", "quadrupole_coupling_size_MHz": 4.95, "highest_NQR_line_MHz": 1.43}, "O6": {"Vzz_1e21_V_per_m2": 9.63, "asymmetry": 0.07, "Vzz_axis": "towards a neighbouring P", "isotope": "17O", "quadrupole_coupling_size_MHz": 5.96, "highest_NQR_line_MHz": 1.79}, "O7": {"Vzz_1e21_V_per_m2": 8.32, "asymmetry": 0.24, "Vzz_axis": "towards a neighbouring P", "isotope": "17O", "quadrupole_coupling_size_MHz": 5.15, "highest_NQR_line_MHz": 1.53}, "O8": {"Vzz_1e21_V_per_m2": 8.59, "asymmetry": 0.8, "Vzz_axis": "towards a neighbouring P", "isotope": "17O", "quadrupole_coupling_size_MHz": 5.32, "highest_NQR_line_MHz": 1.45}, "O9": {"Vzz_1e21_V_per_m2": 9.02, "asymmetry": 0.12, "Vzz_axis": "towards a neighbouring P", "isotope": "17O", "quadrupole_coupling_size_MHz": 5.58, "highest_NQR_line_MHz": 1.67}, "O10": {"Vzz_1e21_V_per_m2": 9.07, "asymmetry": 0.38, "Vzz_axis": "towards a neighbouring P", "isotope": "17O", "quadrupole_coupling_size_MHz": 5.62, "highest_NQR_line_MHz": 1.64}, "O11": {"Vzz_1e21_V_per_m2": 8.76, "asymmetry": 0.23, "Vzz_axis": "towards a neighbouring P", "isotope": "17O", "quadrupole_coupling_size_MHz": 5.42, "highest_NQR_line_MHz": 1.61}, "O12": {"Vzz_1e21_V_per_m2": 8.73, "asymmetry": 0.68, "Vzz_axis": "towards a neighbouring P", "isotope": "17O", "quadrupole_coupling_size_MHz": 5.41, "highest_NQR_line_MHz": 1.51}, "O13": {"Vzz_1e21_V_per_m2": 7.85, "asymmetry": 0.28, "Vzz_axis": "towards a neighbouring P", "isotope": "17O", "quadrupole_coupling_size_MHz": 4.86, "highest_NQR_line_MHz": 1.44}, "O14": {"Vzz_1e21_V_per_m2": 8.3, "asymmetry": 0.55, "Vzz_axis": "towards a neighbouring P", "isotope": "17O", "quadrupole_coupling_size_MHz": 5.14, "highest_NQR_line_MHz": 1.46}, "O15": {"Vzz_1e21_V_per_m2": 9.27, "asymmetry": 0.58, "Vzz_axis": "towards a neighbouring P", "isotope": "17O", "quadrupole_coupling_size_MHz": 5.74, "highest_NQR_line_MHz": 1.63}, "O16": {"Vzz_1e21_V_per_m2": 9.01, "asymmetry": 0.64, "Vzz_axis": "towards a neighbouring P", "isotope": "17O", "quadrupole_coupling_size_MHz": 5.58, "highest_NQR_line_MHz": 1.57}}}, "ground_state": {"method": "r²SCAN+U", "program": "dft", "energy_above_hull_meV_per_atom": 41, "magnetic_order": "antiferromagnetic"}, "notes_on_the_results": {"notes": ["By Löwdin's projections, O10's p orbital along the axis of Vzz holds 1.56 electrons, and the two across it 1.78 each on average; O15's p orbital along the axis of Vzz holds 1.56 electrons, and the two across it 1.79 each on average; O6's p orbital along the axis of Vzz holds 1.56 electrons, and the two across it 1.79 each on average. These counts move charge from anions to cations, so they compare only between sites with like neighbours, and to about 0.03 electron. In our tests such counts followed large changes of a gradient, but not always those of about 10%.", "Where the asymmetry is near 1, Vzz's sign and axis say little.", "The remaining notes are on the crystal's structure and ground state.", "The crystal's relaxation began in space group C2/c with 52 atoms in the primitive cell, and didn't keep that symmetry.", "The electrons with a U may settle in several states, and this is the lowest that a search found in this cell."]}, "run_times": {"this_property": ["r²SCAN+U single point with electric field gradients (104 atoms, 50 k-points, spin-polarised): 5.4 min on 32 vCPUs (AMD EPYC).", "r²SCAN+U single point (104 atoms, 50 k-points, spin-polarised): 6.8 min on 32 vCPUs (AMD EPYC).", "Together these used 6.5 vCPU-hours."]}}